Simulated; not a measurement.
{"formula": "KCoAsO4", "space_group": "R-3", "property": "magnetic ground state among collinear orders", "method": {"name": "r²SCAN+U (U = 2.3 eV on Co)", "program": "dft", "known_error": "On oxides and halides with a U in our tests, it told rightly whether a magnet has a net moment or is an antiferromagnet in 158 of 184, missed measured ordered moments by 0.3 μB on average, and gave an order to 10 of 11 that really have none. Its competing phases and elements may have used any of our builds. Put on one zero, their energies agreed within 0.13 meV per atom in nine of ten, but about one magnetic run in fifty ended in another state."}, "notes": ["The moments are spins alone, and a site's is that within a sphere whose radius is about 0.4 of its atom's shortest bond.", "A label such as O2 counts that element's sites, in the structure's order.", "In our tests on oxides, the gap in r²SCAN with a U missed measured ones by 0.5 eV on average, and was about as often too wide as too narrow."], "caution": "Some of these results are doubtful; see the notes after them.", "structure": {"cell": {"a": 5.047, "c": 28.677}, "sites": [["K", "6c", 0, 0, 0.2112], ["Co", "6c", 0, 0, 0.3356], ["As", "6c", 0, 0, 0.0611], ["O", "6c", 0, 0, 0.1194], ["O", "18f", 0.0079, 0.3488, 0.6245]], "relaxed_in": "r²SCAN+U (U = 2.3 eV on Co)", "starting_structure": "a calculated one from the Open Quantum Materials Database"}, "values": {"magnetic_order": "antiferromagnetic", "kind_of_order_is_decided_in_this_method": true, "net_moment_μB_per_formula_unit": 0.0, "site_moments_μB": {"Co": [2.62, -2.62], "O2": [0.05, -0.05, 0.0]}, "list_of_orders": [{"order": "the ground state's order (spins opposed in 1/3 of the Co–Co pairs at 2.92 Å, all at 5.83 Å and none at 9.43 Å)", "energy_meV_per_magnetic_atom": -0.7}, {"order": "spins opposed in 1/3 of the Co–Co pairs at 2.92 Å, all at 5.83 Å and all at 9.43 Å", "energy_meV_per_magnetic_atom": -0.7}, {"order": "spins opposed in none of the Co–Co pairs at 2.92 Å, none at 5.83 Å and all at 9.43 Å", "energy_meV_per_magnetic_atom": 0.0}, {"order": "parallel spins", "energy_meV_per_magnetic_atom": 0}, {"order": "spins opposed in all of the Co–Co pairs at 2.92 Å, all at 5.83 Å and all at 9.43 Å", "energy_meV_per_magnetic_atom": 8.0}]}, "measured": ["Measured: saturation moment per atom 0.3143 μB (powder, in a saturating field, 2 K, SQUID magnetisation)."], "ground_state": {"method": "r²SCAN+U", "program": "dft", "energy_above_hull_meV_per_atom": 0}, "notes_on_the_results": {"notes": ["By their coarse meshes of k-points, the list's energies can be several meV off.", "Spins are opposed in 1/3 of the Co–Co pairs at 2.92 Å. The spins form (101) layers 1.4 to 2.9 Å apart, two up and two down.", "This is the lowest state found from ten collinear starts. The list's distances and energies, per Co, are from rougher runs with fewer k-points, on the structure relaxed from parallel spins. With the full k-points, and relaxed only where that promised a gain, this state lies 0.7 meV per Co below parallel spins. Relaxing this order promised next to no gain, so its structure is the one to which the parallel start relaxed. The list leaves out further states, from +1.1 up.", "The electrons with a U may settle in several states, and this is the lowest that a search found in this cell."]}}